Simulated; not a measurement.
{"formula": "Y2Fe", "space_group": "I4/mmm", "property": "orbital make-up of the electronic states", "method": {"name": "r²SCAN+rVV10, with Löwdin's projections of the states", "program": "our DFT code", "known_error": "In our tests on 61 crystals, our DFT code and VASP agreed within 0.05 eV on a centre and 1 point on a share nine times in ten, but another choice of orbitals often changes a share by 10 to 60% of itself, and typically moves a centre by 0.1 eV, or by 0.3 for an early metal's d and 0.7 for a metal's p."}, "notes": ["Our DFT code projects the states on free atoms' orbitals, made orthogonal by Löwdin's method, and our own script averages over energy, so counts and shares are approximate.", "A shell's centre is the mean energy of the middle 80% of its filled states, over all its element's atoms, and its marks are the means around their 10% and 90% points. Its count includes its share of the bonds, so a formally empty shell has one too.", "Energies are from the Fermi level, and states are counted down to −12 eV, or −17 for Y 4d. A shell may have gaps between its marks, so its centre is a mean and needn't be a level. Weight in a distant band can pull a mark far out, and the centre too.", "Densities of states are of both spins, and are converged to about 5%, except beside narrow peaks and in dips. Those at the Fermi level are averaged over about 0.1 eV, so beside a steep edge they take in its tail.", "The rest of the states lies in shells that aren't named, such as most elements' outer s, or in no orbital, as between the atoms. Most metals' empty p shells aren't projected on, so their neighbours' counts and shares take in part of that weight.", "The d shell of Y is wide enough to take in part of the neighbours' states, so its weight in the filled states and at the Fermi level can be too high.", "The remaining notes are on the crystal's structure and ground state.", "r²SCAN puts the magnetic metals Cr, Fe and Co too low in energy beside many of their compounds, so one that has been made can seem unstable, most of all where that element is among its competing phases.", "r²SCAN+rVV10 can give a metal moments that are too large, or that the real one lacks, and can choose the wrong order."], "caution": "The crystal's structure or ground state is in some doubt; see the notes after the results.", "values": {"filled_shells": {"Y 4d": {"electrons_per_atom": 2.2, "centre_eV": -1.33, "lower_mark_eV": -3.0, "upper_mark_eV": -0.3}, "Fe 3d": {"electrons_per_atom": 6.7, "centre_eV": -2.26, "lower_mark_eV": -3.4, "upper_mark_eV": -0.5}}, "states_at_the_fermi_level_per_eV_per_atom": 1.13, "mean_states_per_eV_per_atom_in_ranges_from_the_fermi_level": {"−1.5 to 0 eV": 1.2, "−0.3 to 0 eV": 1.13, "0 to 0.3 eV": 0.89, "0 to 1.5 eV": 1.13}, "shares_at_the_fermi_level_percent": {"Fe 3d": 44, "Y 4d": 43, "the rest": 13}, "states_at_the_fermi_level_per_eV_per_atom_of_its_element": {"Y 4d": 0.73, "Fe 3d": 1.49}}, "structure": {"cell": {"a": 3.394, "c": 13.058}, "sites": [["Y", "4e", 0, 0, 0.3668], ["Fe", "2a", 0, 0, 0]], "relaxed_in": "r²SCAN+rVV10", "starting_structure": "a calculated one from the Alexandria database"}, "ground_state": {"method": "r²SCAN+rVV10", "program": "our DFT code", "energy_above_hull_meV_per_atom": 178, "magnetic_order": "antiferromagnetic", "kind_of_order_is_decided_in_this_method": false}, "notes_on_the_results": {"notes": ["Within 1.5 eV of the Fermi level the density of states, per eV and atom and averaged over about 0.1 eV, is highest (2.08) at +1.00 eV. It stays above half of that from +0.58 to +1.23 eV. Within 1.5 eV of the Fermi level it is lowest (0.62) at +1.35 eV.", "The remaining notes are on the crystal's structure and ground state.", "The magnetic order is undecided, since the lowest states are too close to rank with confidence."]}, "run_times": {"this_property": ["Our DFT code, r²SCAN+rVV10 single point with density of states (6 atoms, 363 k-points, 1,805-point k-mesh for the density of states, spin-polarised): 88 s on 16 vCPUs (Intel Xeon)."]}}